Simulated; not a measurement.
{"formula": "Ta5Cr", "space_group": "C2/m", "property": "magnetocrystalline anisotropy and orbital moments", "method": {"name": "r²SCAN with spin–orbit coupling, in the projected form, by second variation, summed by tetrahedra", "program": "dft", "known_error": "On 20 ferromagnetic metals in our tests, given their measured structures and orders, it had the measured easy direction for 16 and the anisotropy constant within a factor of two for 10, but another order can reverse its sign. r²SCAN has no unique form for spins that can tilt. On 60 random magnets with small cells, in the DFT code but with smearing, older PAW data and coarser k-meshes, the spin–orbit part in its multicollinear form, which we trust less, differed from the projected form's by a median of 21%, and had the other sign for 6. In the projected form, second variation came within 10% of self-consistent runs for 56 of the 58 of those that had both."}, "notes": ["With so heavy an element, second variation can be a third off a self-consistent result.", "The anisotropy is for 0 K, and includes the dipolar energy. We haven't tested the orbital moments against measurements.", "An element's sites are numbered as they come in the structure.", "The remaining notes are on the crystal's structure and ground state.", "r²SCAN puts the magnetic metals Cr, Fe and Co too low in energy beside many of their compounds, so one that has been made can seem unstable, most of all where that element is among its competing phases."], "caution": "The crystal's structure or ground state is in some doubt; see the notes after the results.", "values": {"anisotropy_constant_MJ_per_m3": 0.23, "anisotropy_energy_meV_per_magnetic_atom": 0.15, "easy_axis": "b", "hard_axis": "[0.97 0 1]", "direction_is_clear_of_the_k_point_error": true, "orbital_moments_μB": {"spins along b": {"Ta2": -0.006, "Ta3": -0.008, "Cr": -0.04}, "spins along [−0.27 0 1]": {"Ta2": -0.007, "Ta3": -0.008, "Cr": -0.037}}}, "structure": {"cell": {"a": 10.291, "b": 3.207, "c": 6.517, "beta": 108.35}, "sites": [["Ta", "2a", 0, 0, 0], ["Ta", "4i", 0.3372, 0, 0.1804], ["Ta", "4i", 0.3432, 0, 0.6587], ["Cr", "2c", 0, 0, 0.5]], "relaxed_in": "r²SCAN", "starting_structure": "a calculated one from the Alexandria database"}, "ground_state": {"method": "r²SCAN", "program": "dft", "energy_above_hull_meV_per_atom": 78, "magnetic_order": "antiferromagnetic", "kind_of_order_is_decided_in_this_method": false}, "notes_on_the_results": {"notes": ["In the calculated order, spins are parallel out to 3.21 Å, and opposed in all of the Cr–Cr pairs at 5.39 Å and in none at 6.41 Å. The real crystal's pattern can be another.", "Spin–orbit coupling is added to the collinear state by second variation. In r²SCAN the spin moments within atomic spheres are Ta2 ±0.04, Ta3 ±0.05, Cr ±0.61 μB.", "The easiest direction is b. Spins along [−0.27 0 1] cost 0.149 meV per magnetic atom more, and along [0.97 0 1], the hardest, 0.201. The barrier between the first two is K = 0.234 MJ/m³, to within about 0.029 from the k-points and how they are summed.", "In meV per magnetic atom, the energy along [−0.27 0 1] less that along b is made of +0.159 from spin–orbit coupling in second variation with smearing, −0.012 from removing the smearing and +0.002 from the dipolar fields between the atoms (without a sample's shape). Half the change in each element's spin–orbit energy is Ta +0.112, Cr +0.056. That splits what two elements cause together equally between them, and would add up to the first part if second order were exact.", "Orbital moments are means over a site's atoms, projected on orthogonalised (Löwdin) atomic orbitals, in second variation, and positive where parallel to the atom's spin.", "The dipolar part is summed over the spin density of the run without spin–orbit coupling. It leaves out each atom's field on itself, taking an atom to be all the points that lie nearest to it.", "In its projected form, r²SCAN sees the spin density only along the direction that is being tested, so a tilt of the spins away from that direction has no exchange field.", "The finest k-mesh has 1,800 points. The directions' energies are summed on it by tetrahedra, which have no smearing but converge more slowly with the k-mesh. The density, the spin and orbital moments and the elements' shares have a Gaussian smearing of 0.1 eV. The PAW data and the cutoff, of 528 eV, are the defaults of the DFT code.", "The remaining notes are on the crystal's structure and ground state.", "The magnetic order is undecided, since the lowest states are too close to rank with confidence. DFT often gives a metal weak moments that the real one lacks, so this one's may not be real."]}, "run_times": {"this_property": ["r²SCAN single point (12 atoms, 225 k-points, spin-polarised): 67 s on 8 vCPUs (Intel Xeon).", "NumPy and SciPy, dipolar sum over the spin density: 6 s on 8 vCPUs (Intel Xeon).", "r²SCAN single point with force-theorem magnetic anisotropy, continued from the converged state (12 atoms, 225 k-points, 1,800-point k-mesh for the non-self-consistent bands, spin-polarised): 13 min on 8 vCPUs (Intel Xeon).", "Together these used 1.9 vCPU-hours."]}}